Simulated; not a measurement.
{"formula": "Nb3Mn2Fe", "space_group": "P4/mmm", "property": "relaxed structure and formation energy", "method": {"name": "r²SCAN", "program": "dft", "known_error": "On magnetic metals in our tests, it missed measured formation enthalpies by 0.08 eV per atom and volumes by 2% on average. Its competing phases and elements may have used any of our builds. Put on one zero, their energies agreed within 0.13 meV per atom in nine of ten, but about one magnetic run in fifty ended in another state."}, "notes": ["A learned potential took the relaxation's first steps, and DFT finished it. No distortion of lower symmetry was looked for, except any that an order of spins or orbitals brings, so the crystal may be unstable against one.", "The hull is built from a list of measured and predicted phases of these elements, in the same method. Most of those were relaxed by a learned potential and then loosely by DFT, which in a few left the potential's cell as it was.", "In our tests the cohesive energies of 22 transition metals missed by 0.4 eV per atom on average, and a compound carries its elements' errors in proportion.", "The states at the Fermi level are averaged over about 0.1 eV.", "A label such as Nb1 counts that element's sites, in the structure's order.", "The formation energy is relative to bcc Nb, antiferromagnetic δ-Mn (lower in r²SCAN than its usual form) and ferromagnetic bcc Fe.", "Our list of phases has no other structure of this formula, so none was compared.", "r²SCAN puts the magnetic metals Cr, Fe and Co too low in energy beside many of their compounds, so one that has been made can seem unstable, most of all where that element is among its competing phases. In our tests, the formation energies of CoSb, Co₂P, Zr₂Co, HfCo₂, FeGe, FeSi and Cr₃Si lay about 0.1 to 0.2 eV per atom above measured ones, but those of Pt's alloys with Cr or Fe (CrPt₃, FePt, FePt₃ and Fe₃Pt) lay about as far below.", "r²SCAN can give a metal moments that are too large, or that the real one lacks, and can choose the wrong order."], "structure": {"cell": {"a": 3.055, "c": 9.197}, "sites": [["Nb", "1a", 0, 0, 0], ["Nb", "2g", 0, 0, 0.3314], ["Mn", "2h", 0.5, 0.5, 0.1657], ["Fe", "1d", 0.5, 0.5, 0.5]], "relaxed_in": "r²SCAN", "before_relaxation": {"source": "a calculated one from the Alexandria database", "space_group": "P4/mmm", "cell": {"a": 3.071, "c": 9.204}, "sites": [["Nb", "1a", 0, 0, 0], ["Nb", "2g", 0, 0, 0.3324], ["Mn", "2h", 0.5, 0.5, 0.1668], ["Fe", "1d", 0.5, 0.5, 0.5]]}}, "values": {"formation_energy_eV_per_atom": 0.043, "energy_above_hull_meV_per_atom": 81, "cohesive_energy_eV_per_atom": 5.03, "band_gap_eV": 0.0, "states_at_fermi_level_per_eV_per_atom": 0.62, "unenhanced_sommerfeld_coefficient_mJ_per_K2_per_mol_of_atoms": 1.46, "density_g_per_cm3": 8.6, "volume_Å3_per_atom": 14.31, "magnetic_order": "ferromagnetic", "kind_of_order_is_decided_in_this_method": true, "net_moment_μB_per_formula_unit": 1.1, "dimensions_of_bonding": 3, "is_polar": false, "nearest_neighbours_Å": {"Nb–Mn": 2.64, "Nb–Fe": 2.66}, "neighbours": {"Nb1": "8 Mn at 2.64 Å and 6 Nb (2 at 3.05 and 4 at 3.06 Å)", "Nb2": "4 Mn at 2.64 Å, 4 Fe at 2.66 Å and 6 Nb (1 at 3.05, 4 at 3.06 and 1 at 3.10 Å)", "Mn": "8 Nb at 2.64 Å, 5 Mn (1 at 3.05 and 4 at 3.06 Å) and 1 Fe at 3.07 Å", "Fe": "8 Nb at 2.66 Å, 4 Fe at 3.06 Å and 2 Mn at 3.07 Å"}, "lowest_mixture_of_other_formulas": [{"formula": "NbMn2", "space_group": "Ama2", "share_of_atoms": 0.438, "formation_energy_eV_per_atom": -0.037}, {"formula": "Nb", "share_of_atoms": 0.312}, {"formula": "NbMnFe4", "space_group": "F-43m", "share_of_atoms": 0.25, "formation_energy_eV_per_atom": -0.086, "structure_is_from": "Alexandria"}], "energy_above_that_mixture_meV_per_atom": 81}, "run_times": {"relaxation_and_ground_state": ["The learned potential PET-OMat, first guess at the structure, which DFT may not use (6 atoms): 9 s on 4 vCPUs (AMD EPYC).", "r²SCAN single point, 22 runs: from 5 s (6 atoms, 486 k-points, light settings) to 32 s (12 atoms, 324 k-points, spin-polarised, light settings) on 4 vCPUs (AMD EPYC), summing to 6.2 min.", "r²SCAN single point, 8 runs (spin-polarised): from 14 s (12 atoms, 400 k-points, light settings) to 71 s (24 atoms, 256 k-points) on 16 vCPUs (AMD EPYC), summing to 4.2 min.", "r²SCAN relaxation, 6 runs (spin-polarised): from 10 s (6 atoms, 432 k-points, 5 steps) to 43 s (24 atoms, 108 k-points, 5 steps) on 16 vCPUs (AMD EPYC), summing to 2.0 min.", "r²SCAN single point, 3 runs (6 atoms, spin-polarised, light settings): from 24 s (432 k-points) to 38 s (486 k-points) on 4 vCPUs (AMD EPYC), summing to 86 s.", "r²SCAN single point with band energies (6 atoms, 1,024 k-points, bands at 234 k-points, spin-polarised): 12 s on 16 vCPUs (AMD EPYC).", "Together these used 2.2 vCPU-hours."]}}